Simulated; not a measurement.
{"formula": "Ta2MnAl3", "space_group": "R-3m", "property": "Bader charges", "method": {"name": "r²SCAN, with Bader's analysis of the density", "program": "our DFT code", "known_error": "In our tests on over 100 crystals, our DFT code's and VASP's mean charges of an element differed by 0.01 e in the median, and by about 0.3 e at most, in perchlorates, where our DFT code's match a calculation with all the electrons."}, "notes": ["A Bader charge is not an oxidation state: in a salt it's usually smaller, and in an alloy it also counts how the atoms share the space.", "Our own script averages the atoms' charges, and gives any maximum of the density on a bond between two like atoms of a non-metal or metalloid to those atoms.", "Electrons between the atoms, as in an electride, count as an atom's unless the density has a maximum there.", "The values leave out spin–orbit coupling.", "The remaining notes are on the crystal's structure and ground state.", "r²SCAN can give a metal moments that are too large, or that the real one lacks, and can choose the wrong order."], "caution": "The crystal's structure or ground state is in some doubt; see the notes after the results.", "values": {"mean_charges_e": {"Ta": 0.31, "Mn": -3.14, "Al": 0.84}, "mean_basin_volumes_Å3": {"Ta": 18.4, "Mn": 24.6, "Al": 10.0}}, "structure": {"cell": {"a": 5.083, "c": 12.246}, "sites": [["Ta", "6c", 0, 0, 0.3752], ["Mn", "3a", 0, 0, 0], ["Al", "9d", 0.5, 0, 0.5]], "relaxed_in": "r²SCAN", "starting_structure": "a calculated one from the Alexandria database"}, "ground_state": {"method": "r²SCAN", "program": "our DFT code", "energy_above_hull_meV_per_atom": 0, "magnetic_order": "antiferromagnetic"}, "notes_on_the_results": {"notes": ["The remaining notes are on the crystal's structure and ground state.", "In its magnetic order, a distortion shifts atoms by up to 0.01 Å, which is averaged out in the structure that is given."]}, "run_times": {"this_property": ["Our DFT code, r²SCAN single point with Bader charges (24 atoms, 256 k-points, spin-polarised): 2.2 min on 16 vCPUs (AMD EPYC)."]}}